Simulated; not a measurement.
{"material": "amorphous Ta₈₄Ba₁₆ oxide", "family": "optical oxide films and glasses", "design": {"base": "Ta", "second": "Ba", "second_percent": 16, "third": null, "third_percent": 0, "fourth": null, "fourth_percent": 0}, "nominal_atomic_percent": {"Ba": 4.91, "O": 69.33, "Ta": 25.77}, "method": "The learned potential PET-MAD-S 1.6 cooled 6 melts of about 101 atoms (starting temperature 4300 to 4500 K) at 94 to 99 K/ps, with its pressure corrected to DFT's, to 45% of their starting temperature, and then to 300 K in a few ps. r²SCAN+rVV10 then relaxed each glass's atoms and volume at 0 K. Springs kept the hot anions from pairing. So fast a quench leaves more disorder than a real glass has, and the composition may really crystallise or unmix. VASP then calculated the cells in r²SCAN+rVV10 at one k-point, without spin. A cell counts as relaxed if no force is over 0.15 eV/Å. A learned potential proposes how the ions follow a strain or a field, and directions in which it slides are pinned. That can leave one cell's modulus a fifth too high. The moduli are Voigt's averages, an upper bound. Neighbours are counted within 1.32 times the cation's usual distance to its three nearest anions, and their means are over the cations. The mean bond length averages each kind of bond's median. The formation energy is from the elements' crystals and molecules, whose runs had their own cutoff and k-meshes, with no correction. The electrons' responses are plain r²SCAN's. The spectrum is of independent electrons on a finer mesh, with the empty bands raised by HSE06's shift. Tauc's line is fitted where α is 30,000 to 200,000 per cm, and no gap is given where it ends well below the cells' lowest transitions. The index is at 633 nm, from ε∞ in a finite field, with that spectrum's dispersion.", "check_against_measurements": {"summary": "Against measurements on dense films and bulk glasses of oxides and oxynitrides, this method's mean error, and its root-mean-square error in a change, were: density 1% low and 5% (45 cases); Young's modulus 18% low and 21% (29 cases); index 1% high and 3% (34 cases); dielectric constant κ 3% low and 37% (76 cases); Tauc gap 13% low and 23% (31 cases, and 1 with no value). Over amorphous materials of all sorts, they were 1% high and 2% for 50 bond lengths, and 1% high and 13% for 53 coordination numbers. No formation energy or thermal conductivity was compared.", "properties": {"density": {"bar": "met", "least_change_taken_as_resolved": "12%"}, "Young's modulus": {"bar": "missed, with an error in a change of 21% (23% among films), against a bar of 11% and 64% for predicting no change", "least_change_taken_as_resolved": "26%"}, "refractive index": {"bar": "missed, with an error in a change of 4.1% among films, against a bar of 3.5% and 19% for predicting no change", "least_change_taken_as_resolved": "7%"}, "dielectric constant κ": {"bar": "missed, with an error in a change of 37% (45% among films), against a bar of 15% and 90% for predicting no change", "least_change_taken_as_resolved": "57%"}, "Tauc gap": {"bar": "missed, with an error in a change of 23%, against a bar of 9% and 39% for predicting no change", "least_change_taken_as_resolved": "26%"}, "mean bond length": {"bar": "missed, with an error in a change of 2.7% among films, against a bar of 2% and 22% for predicting no change", "least_change_taken_as_resolved": "4%"}, "mean coordination number": {"bar": "missed, with an error in a change of 13% (15% among films), against a bar of 10% and 69% for predicting no change", "least_change_taken_as_resolved": "17%"}}}, "density_g_per_cm3": {"mean": 7.114, "standard_error": 0.139, "cells": 6}, "youngs_modulus_gpa": {"mean": 75.902, "standard_error": 6.39, "cells": 6}, "refractive_index": {"mean": 2.026, "standard_error": 0.034, "cells": 4}, "static_dielectric_constant": {"mean": 18.153, "standard_error": 1.495, "cells": 4}, "tauc_gap_ev": {"mean": 4.767, "standard_error": 0.09, "cells": 4}, "mean_coordination": {"mean": 6.005, "standard_error": 0.1, "cells": 6}, "mean_bond_length_angstrom": {"mean": 2.148, "standard_error": 0.012, "cells": 6}, "formation_energy_ev_per_atom": {"mean": -3.103, "standard_error": 0.006, "cells": 6}, "reuss_lower_bound_on_youngs_modulus_gpa": 65.204, "neighbours": {"Ba": {"O": {"number": 8.2, "median_distance_angstrom": 2.816}}, "O": {"Ba": {"number": 0.586, "median_distance_angstrom": 2.816}, "Ta": {"number": 2.074, "median_distance_angstrom": 1.96}}, "Ta": {"O": {"number": 5.583, "median_distance_angstrom": 1.96}}}, "spectrum": {"note": "Near and below the gap it includes the defect states that so fast a quench leaves.", "photon_energy_ev": [3.8, 4.3, 4.8, 5.3, 5.8, 6.3, 6.8, 7.3, 7.8], "epsilon_2": [0.0, 0.0, 0.066, 0.757, 2.647, 4.415, 4.897, 4.795, 4.441]}, "notes_on_the_results": {"remarks": ["HSE06's highest filled and lowest empty levels at Γ, which may be a defect's, lie 4.85, 4.76, 4.58, 4.86 eV apart in the cells. It puts the six levels on each side of the gap 1.05 eV further apart, on average, than r²SCAN does.", "Tauc's line is fitted to the cells' mean r²SCAN spectrum of independent electrons, raised by that much, where α is 30,000 to 200,000 cm⁻¹. α first reaches 10,000 cm⁻¹ at 4.85 eV and 100,000 cm⁻¹ at 5.40 eV.", "The cells' own indices are 1.967, 2.042, 2.112, 1.979, and those cells' mean density is 7.119 g/cm³."]}, "run_times": ["melt and quench on the learned potential PET-MAD-S 1.6 (with VASP's single points, to correct its pressure), 6 runs (101 atoms): 9,296 to 19,247 s each on 4 vCPUs (AMD EPYC).", "r²SCAN+rVV10 relaxation in VASP, 6 runs (101 atoms): 757 to 4,687 s each on 16 vCPUs (AMD EPYC, Intel Xeon).", "r²SCAN response to a field in VASP, 4 runs (101 atoms): 1,604 to 4,337 s each on 16 vCPUs (AMD EPYC).", "r²SCAN+rVV10 force constants in VASP, 4 runs (101 atoms): 538 to 1,718 s each on 16 vCPUs (AMD EPYC, Intel Xeon).", "r²SCAN+rVV10 elastic constants in VASP, 6 runs (101 atoms): 1,286 to 2,256 s each on 16 vCPUs (AMD EPYC, Intel Xeon).", "HSE06 levels in VASP, 4 runs (101 atoms): 260 to 504 s each on 16 vCPUs (AMD EPYC, Intel Xeon).", "r²SCAN optical spectrum in VASP, 4 runs (101 atoms): 824 to 1,520 s each on 16 vCPUs (AMD EPYC, Intel Xeon).", "r²SCAN response to a field in VASP (again, by damped steps, as the Born charges had missed their sum rule) (101 atoms): 3,526 s on 16 vCPUs (AMD EPYC)."]}